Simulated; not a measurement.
{"property": "how strain changes a hop's barrier", "host": "fcc Al", "formula": "Al", "defect": "Ru on a site of Al paired with a vacancy of Al", "symbol": "Ru_Al–v_Al", "method": "Plane-wave PAW DFT, in a supercell of 108 sites with 6×6×6 k-points, Methfessel–Paxton smearing of 0.2 eV and the defect's own symmetry, at 0 K and without vibrations, dispersion or spin–orbit coupling. The starts are the lowest form and the highest saddle of the lowest path for long-range travel that a search with elastic bands had found in r²SCAN, without strain and with an older build. That path keeps the vacancy within 4.0 Å of the guest. PBEsol relaxed the atoms to 0.005 eV/Å without strain, and to 0.01 at each strain of the series. The saddle, to twice those forces, came from a minimum-mode search on 2×2×2 k-points that tested its curvature and order once but not its ends, and was mostly followed by relaxations across that mode and our own Newton steps along it. r²SCAN and RPBE each moved the atoms again, without strain. Each method has its own lattice and elastic constants, and its cutoff's middle is 390 eV in PBEsol, 450 eV in r²SCAN and 390 eV in RPBE. Each relaxed cell was searched for lower electronic states of that symmetry. A strained one starts from the unstrained structure and magnetic order, so another form may come lower under strain. Dipoles come from the stress less the perfect supercell's, averaged over the defect's own symmetry.", "known_error": "This kind missed its check against measurements. The main methods missed five measured migration volumes, all small and four of them in metals, by 93% of their mean size on average, and one in its sign. PBEsol came within 15% on average of ten activation volumes of diffusion in Cu, Ag, Au and Al, but those are mostly the vacancy's formation. Five interstitials' anisotropies at rest in bcc metals came within 4% on average, though four were measured only as one range. No compound or saddle's anisotropy was checked. The k-mesh suits the barrier and the migration volume, in which its error mostly cancels, but is coarse for each state's own relaxation volume and dipole. ", "definitions": "Strain and stress are positive in tension. The conventional cell's a lies along x and its b in the plane of x and y, and tensors are listed as xx, yy, zz, yz, xz and xy. The elastic dipole is minus the formation energy's slope in the strain, with the atoms' chemical potentials fixed. The relaxation volume is that energy's slope in the pressure, where 1 Å³ is 6.24 meV/GPa. It's the crystal's change of volume at a fixed number of sites. An atom's listed neighbours are only its nearest, and may leave out bonds that are over about a tenth longer. So these volumes and the series leave out the new site that a vacancy's atom may take elsewhere, which its formation volume and enthalpy would include. The barrier is the saddle's energy over the lowest form's, which needn't lie beside it, and leaves out the defect's formation. The migration dipole is the saddle's less the mean over the lowest form's orientations, and a positive migration volume means that pressure raises the barrier. Under biaxial strain the crystal is a film on the named plane with a free face, and under uniaxial stress a bar along the named direction with free sides, both by linear elasticity. Slopes are for the printed orientation under each equivalent plane or direction. The series takes at each sign the one that lowers the energy most, as if the defect could turn, and does so for the form and the saddle separately, so it gives the easiest copy of this hop, which needn't be enough for long-range travel. The barrier's slopes hold only while a strain splits the lowest form's orientations by less than kT.", "notes": ["Another form lay within 0.15 eV of the lowest, and could fall below it under strain.", "At a biaxial strain of -2% in PBEsol, the saddle may have changed its form, as an atom moved 0.37 Å.", "At a biaxial strain of +1% in PBEsol, the saddle may have changed its form, as an atom moved 0.51 Å and its energy is 27 meV lower than the stresses account for.", "At a biaxial strain of +2% in PBEsol, the saddle may have changed its form, as an atom moved 0.54 Å."], "host_crystal": {"space_group": "Fm-3m", "a_b_c_Å": {"PBEsol": [4.015, 4.015, 4.015], "r²SCAN": [3.994, 3.994, 3.994], "RPBE": [4.065, 4.065, 4.065]}, "volume_per_atom_Å3": {"PBEsol": 16.18, "r²SCAN": 15.93, "RPBE": 16.8}, "bulk_modulus_GPa": {"PBEsol": 82, "r²SCAN": 92, "RPBE": 76}, "elastic_constants_in_PBEsol_GPa": {"C11": 118, "C12": 64, "C44": 36}}, "lowest_form": {"structure_in_PBEsol": {"point_group_within_0.04_Å": "4mm", "in_words": "One Ru has 12 Al at 2.73 to 2.79 Å, and lies on a site of Al, which in the perfect crystal has 12 neighbours at a mean 2.84 Å. A site of Al, which in the perfect crystal has 12 neighbours at a mean 2.84 Å, is empty, with 12 Al at 2.74 to 2.82 Å from its middle.", "nearest_atoms_Å": ["Ru 1.98 0.00 0.00", "Al 0.06 1.94 0.00", "Al 0.06 0.00 1.94", "Al 0.06 -1.94 0.00", "Al 0.06 0.00 -1.94", "Al -1.95 1.93 1.93", "Al -1.95 -1.93 1.93", "Al -1.95 1.93 -1.93", "Al -1.95 -1.93 -1.93", "Al 2.03 1.95 1.95", "Al 2.03 -1.95 1.95", "Al 2.03 1.95 -1.95", "Al 2.03 -1.95 -1.95", "Al 3.97 1.95 0.00", "Al 3.97 0.00 1.95", "Al 3.97 -1.95 0.00", "Al 3.97 0.00 -1.95", "Al -3.96 1.98 0.00", "Al -3.96 0.00 1.98", "Al -3.96 -1.98 0.00"]}, "Bader_charges_and_volumes_in_PBEsol": "Ru -2.58 e and 26.7 Å³", "elastic_dipole_eV": {"PBEsol": [-7.0, -8.2, -8.2, 0.0, 0.0, 0.0], "r²SCAN": [-6.4, -7.1, -7.1, 0.0, 0.0, 0.0], "RPBE": [-6.5, -7.6, -7.6, 0.0, 0.0, 0.0]}, "relaxation_volume_Å3": {"PBEsol": -15.3, "r²SCAN": -12.0, "RPBE": -15.3}}, "saddle": {"structure_in_PBEsol": {"point_group_within_0.04_Å": "mm2", "in_words": "One Ru lies between the sites, with 6 Al at 2.40 to 2.61 Å. A site of Al, which in the perfect crystal has 12 neighbours at a mean 2.84 Å, is empty, with 4 Al at 2.49 to 2.61 Å, 5 Al at 2.82 to 2.87 Å and 2 Al at 3.11 Å from its middle. A second has the same distances. The host's other largest moves are Al by 0.41 Å, Al by 0.41 Å, Al by 0.31 Å and Al by 0.31 Å.", "nearest_atoms_Å": ["Ru 0.40 -0.40 0.00", "Al 0.91 -0.91 2.29", "Al 0.91 -0.91 -2.29", "Al 2.82 -0.84 0.00", "Al 0.84 -2.82 0.00", "Al -1.01 1.01 1.70", "Al -1.01 1.01 -1.70", "Al 2.63 1.20 1.87", "Al -1.20 -2.63 1.87", "Al 2.63 1.20 -1.87", "Al -1.20 -2.63 -1.87", "Al -3.22 -0.77 1.97", "Al 0.77 3.22 1.97", "Al 2.76 3.24 0.00", "Al -3.24 -2.76 0.00", "Al -3.22 -0.77 -1.97", "Al 0.77 3.22 -1.97", "Al -3.23 1.19 0.00", "Al -1.19 3.23 0.00"]}, "Bader_charges_and_volumes_in_PBEsol": "Ru -3.05 e and 31.4 Å³", "elastic_dipole_eV": {"PBEsol": [-2.6, -2.6, -1.4, 0.0, 0.0, -1.1], "r²SCAN": [-3.8, -3.8, 0.5, 0.0, 0.0, 1.4], "RPBE": [-2.6, -2.6, -0.7, 0.0, 0.0, -0.5]}, "relaxation_volume_Å3": {"PBEsol": -4.3, "r²SCAN": -4.1, "RPBE": -4.1}}, "hop": {"largest_moves_between_its_ends": "Ru by (2.2, 2.2, 0.0) Å", "barrier_eV": {"PBEsol": 1.86, "r²SCAN": 2.08, "RPBE": 1.71}, "migration_dipole_eV": {"PBEsol": [5.2, 5.2, 6.5, 0.0, 0.0, -1.1], "r²SCAN": [3.1, 3.1, 7.3, 0.0, 0.0, 1.4], "RPBE": [4.6, 4.6, 6.5, 0.0, 0.0, -0.5]}, "migration_volume_Å3": {"PBEsol": 11.0, "r²SCAN": 7.8, "RPBE": 11.2}, "slopes_of_the_barrier": {"meV_per_%_of_biaxial_strain": {"(1 1 1), (1 1 -1)": {"PBEsol": -77, "r²SCAN": -37, "RPBE": -63}, "(1 -1 -1), (1 -1 1)": {"PBEsol": -48, "r²SCAN": -70, "RPBE": -51}}, "meV_per_%_of_strain_under_uniaxial_stress": {"[1 0 0], [0 1 0]": {"PBEsol": -11, "r²SCAN": 3, "RPBE": -7}, "[0 0 1]": {"PBEsol": -28, "r²SCAN": -53, "RPBE": -33}}}, "classical_rates_with_an_assumed_prefactor_of_1e13_per_s": {"at_400_°C": {"log10_of_hops_per_s": {"PBEsol": -0.9, "r²SCAN": -2.6, "RPBE": 0.2}, "factor_at_1_GPa_of_pressure": {"PBEsol": 0.31, "r²SCAN": 0.43, "RPBE": 0.3}, "range_of_the_methods_in_decades": 2.8}}}, "agreement_of_the_methods": "Each of the defect's volumes and slopes has 3 methods. Of the 7 that aren't close to zero, they differ on the sign of 1 (the uniaxial slope for the barrier on [1 0 0]), and their range is a median 31% of the largest size.", "series_in_PBEsol": {"hydrostatic_pressure": {"volume_change_%": [-1.5, 0.0, 1.5], "pressure_GPa": [1.28, 0.0, -1.19], "lowest_form": {"mean_distance_from_Ru_to_its_12_nearest_Al_Å": [2.748, 2.759, 2.769], "mean_distance_from_an_empty_site_of_Al_to_its_neighbours_Å": [2.769, 2.784, 2.799]}, "saddle": {"mean_distance_from_Ru_to_its_6_nearest_Al_Å": [2.497, 2.493, 2.489], "mean_distance_from_an_empty_site_of_Al_to_its_neighbours_less_any_that_has_left_its_site_Å": [2.779, 2.784, 2.783]}, "barrier_eV": [1.938, 1.859, 1.77]}, "biaxial_strain_on_(1 1 1)_unless_another_is_named": {"strain_%": [-2.0, -1.0, 0.0, 1.0, 2.0], "stress_GPa": [-3.16, -1.48, 0.0, 1.28, 2.36], "volume_change_per_unit_strain": 1.12, "lowest_form": {"mean_distance_from_Ru_to_its_12_nearest_Al_Å": [2.742, 2.751, 2.759, 2.766, 2.773], "mean_distance_from_an_empty_site_of_Al_to_its_neighbours_Å": [2.76, 2.772, 2.784, 2.795, 2.805]}, "saddle": {"plane": ["(1 -1 -1)", "(1 -1 -1)", null, "(1 1 1)", "(1 1 1)"], "mean_distance_from_Ru_to_its_6_nearest_Al_Å": [2.477, 2.482, 2.493, 2.487, 2.488], "mean_distance_from_an_empty_site_of_Al_to_its_neighbours_less_any_that_has_left_its_site_Å": [2.734, 2.763, 2.784, 2.761, 2.768]}, "barrier_eV": [1.929, 1.904, 1.859, 1.722, 1.561]}, "uniaxial_stress_along_[1 0 0]_unless_another_is_named": {"strain_%": [-1.0, 0.0, 1.0], "stress_GPa": [-0.74, 0.0, 0.73], "volume_change_per_unit_strain": 0.3, "lowest_form": {"direction": ["[0 1 0]", null, "[1 0 0]"], "mean_distance_from_Ru_to_its_12_nearest_Al_Å": [2.756, 2.759, 2.759], "mean_distance_from_an_empty_site_of_Al_to_its_neighbours_Å": [2.781, 2.784, 2.787]}, "saddle": {"direction": ["[1 0 0]", null, "[0 0 1]"], "mean_distance_from_Ru_to_its_6_nearest_Al_Å": [2.499, 2.493, 2.504], "mean_distance_from_an_empty_site_of_Al_to_its_neighbours_less_any_that_has_left_its_site_Å": [2.787, 2.784, 2.794]}, "barrier_eV": [1.869, 1.859, 1.84]}}, "run_times": ["PBEsol relaxation and search for lower states of the perfect supercell, in the DFT code (108 atoms): 37 s on 16 vCPUs (AMD EPYC).", "PBEsol relaxation and search for lower states, in the DFT code, 2 runs (107 atoms): 343 to 416 s each on 16 vCPUs (AMD EPYC 9755, Intel Xeon).", "PBEsol relaxations and searches for lower states under strain of the perfect supercell, in the DFT code, 6 runs (108 atoms): 57 to 175 s each on 16 vCPUs (AMD EPYC).", "PBEsol relaxations and searches for lower states under strain, in the DFT code, 2 runs (107 atoms): 416 to 705 s each on 16 vCPUs (AMD EPYC, Intel Xeon).", "PBEsol relaxations and searches for lower states under strain, in the DFT code, in which at least one calculation stopped for want of memory (107 atoms): 456 s on 16 vCPUs (AMD EPYC 9755).", "PBEsol relaxations and searches for lower states under strain, in the DFT code (107 atoms): 2,481 s on 32 vCPUs (Intel Xeon).", "PBEsol saddle search, in the DFT code (107 atoms): 495 s on 16 vCPUs (Intel Xeon).", "PBEsol saddle search and search for lower states, in the DFT code, in which at least one calculation stopped for want of memory (107 atoms): 906 s on 16 vCPUs (Intel Xeon 6975P-C).", "PBEsol saddle search and search for lower states, in the DFT code (107 atoms): 200 s on 32 vCPUs (AMD EPYC).", "PBEsol saddle searches and searches for lower states under strain, in the DFT code, in which at least one calculation stopped for want of memory, 3 runs (107 atoms): 325 to 614 s each on 16 vCPUs (AMD EPYC, AMD EPYC 9755).", "PBEsol saddle searches and searches for lower states under strain, in the DFT code, 3 runs (107 atoms): 759 to 6,743 s each on 32 vCPUs (AMD EPYC 9755, Intel Xeon).", "PBEsol saddle searches and searches for lower states under strain, in the DFT code, in which at least one calculation stopped for want of memory (107 atoms): 1,665 s on 32 vCPUs (AMD EPYC).", "r²SCAN relaxation and search for lower states of the perfect supercell, in the DFT code (108 atoms): 38 s on 16 vCPUs (AMD EPYC).", "r²SCAN relaxation and search for lower states, in the DFT code (107 atoms): 828 s on 16 vCPUs (AMD EPYC 9755).", "r²SCAN saddle search and search for lower states, in the DFT code (107 atoms): 994 s on 16 vCPUs (Intel Xeon 6975P-C).", "RPBE relaxation and search for lower states of the perfect supercell, in the DFT code (108 atoms): 37 s on 16 vCPUs (AMD EPYC).", "RPBE relaxation and search for lower states, in the DFT code (107 atoms): 330 s on 16 vCPUs (Intel Xeon 6975P-C).", "RPBE saddle search and search for lower states, in the DFT code (107 atoms): 629 s on 16 vCPUs (Intel Xeon 6975P-C)."]}